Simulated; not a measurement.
{"material": "amorphous SiO₂/largely crystalline HfO₂ with an oxide layer of 50% Mg and 50% Nb, at 10.9×10¹⁴ cations/cm²", "family": "thinner and thicker dipole layers between amorphous silica and largely crystalline hafnia", "design": {"dopant": "Mg", "codopant": "Nb", "share": 50, "cations": 12}, "added_cations_1e14_per_cm2": {"Mg": 5.44, "Nb": 5.44}, "method": "Learned potentials made this structure. NEP89 quenched the two films, and PET-MAD relaxed them, and then, with every mass set to 25 u, melted the middle of the stack at 5000 K, held it at 3200 K for 4.5 ps, cooled it to 1400 K in 9 ps and then to 100 K, and relaxed it. r²SCAN at 500 eV (PAW, Γ point, dipole correction) then relaxed it for up to 12 steps, towards 0.12 eV/Å. Atoms tagged 0 stayed where the potentials put them, and those tagged 2 moved as one body. The undoped stacks' and crystalline oxides' values were calculated beforehand in the DFT code, with the same PAW files. A threshold shift is the vacuum step of a blank, which is the same stack with a layer of HfO₂, less this stack's. The blank's layer has as many cations as this one. What HSE06 adds to the blank is taken from a blank with eight. No cell was tested for whether bonds still join the silica to the hafnia.", "check_against_measurements": "At this dose the method failed its check. With La, Al and Y, mean shifts from the blank were 0.37 V off, where predicting no shift gives 0.29, though the three came out in the measured order. From the stack with no layer, which wasn't the check's zero, they were 0.20 V off. The measured values were interpolated or scaled from other doses, and the other elements and quantities are unchecked at this one. Measured with Mg alone, in other stacks: −0.2 V (Ritzenthaler et al., ICICDT 2015) and −0.5 V (Sato et al., VLSI Symposium 2008), both at unknown doses. No measured shift was compared for Nb.", "limits": "There is no silicon channel, gate metal or fixed charge, and the layer was put at the interface by hand. The potentials have no explicit long-range electrostatics. PET-MAD's energies favour large dipoles more than r²SCAN's do, so it probably exaggerates differences between layers. The slab's free faces can set its gap. The melt's height is fixed by an assumed volume for each oxide, which the added thickness mostly repeats.", "note": "This is one small glass. Its step scatters from glass to glass by 0.6 to 1.2 V, depending on the layer, so only the mean of many is a prediction. A state's shares are as the DFT code divides it among the atoms, and another division would give other shares.", "zero_of_the_shifts": "The blank only adds HfO₂ to HfO₂, which should shift nothing, yet its vacuum step lies 0.41 ± 0.05 V from that of the stack with no layer, for an unknown cause. So the zero of these shifts is unsure by about that much, and those from the blank were mostly more negative than the measured ones. This layer's mean shift is negative from the blank and positive from the stack with no layer, so the calculation doesn't show which way it moves a threshold.", "threshold_shift_of_all_cells_V": {"mean": -0.16, "standard_error": 0.075, "cells": 128, "mean_from_the_stack_with_no_layer": 0.25}, "r2SCAN": {"vacuum_step_hafnia_less_silica_eV": -1.44, "slab_gap_eV": 2.867, "highest_filled_state_shares": {"Si": 0.0, "O": 0.93, "Hf": 0.05, "Mg": 0.01, "Nb": 0.0}, "lowest_empty_state_shares": {"Si": 0.0, "O": 0.31, "Hf": 0.04, "Mg": 0.01, "Nb": 0.64}, "threshold_shift_V": -0.314, "largest_force_left_eV_per_angstrom": 0.09, "dopants": {"Mg": {"effective_coordination_number": 4.62, "oxygen_bond_angstrom": 2.053, "share_of_its_oxygens_on_Si": 0.52, "share_of_its_oxygens_on_Hf": 0.48}, "Nb": {"effective_coordination_number": 4.73, "oxygen_bond_angstrom": 1.932, "share_of_its_oxygens_on_Si": 0.29, "share_of_its_oxygens_on_Hf": 0.61}}, "Si_O_Si_bridges": 39, "oxygens_on_one_Si": 18, "O_O_bonds": 0}, "structure_from_the_learned_potentials": {"cell_angstrom": [10.5, 10.5, 30.0], "elements": "Si O O O O O O O O O Si O Si O O Si Si Si O O O O Si O O O O O Si O O Si O O O Si Si O O O O O O O O Si O Si O O Si Si Si O Si Si Si Si O O Si O O Si O O O Si O O Si O O O Hf Hf Hf O O Hf Hf O O O O Hf O O O Hf O O Hf O O O Hf O O Hf Hf Hf O Hf O O O O Hf O Hf O O O Hf Hf O O O O Hf O Hf O Hf O O O O Hf O O O O O O O Hf O O O O Hf Hf O O Mg Mg O O O O Mg Nb O Nb Mg Mg O O Nb O Nb O Mg O O O Nb O O O O O O O Nb", "tags": "101111111000101100001001001001001111110001001000101111111000110011000111211211111111222211121212121221211221222221112122212122121222112111211222111111111111111111111111111111111", "positions_angstrom": [[5.286, 5.815, 12.093], [1.604, 3.578, 8.603], [9.045, 1.645, 9.538], [1.12, 2.165, 10.822], [6.81, 5.422, 11.931], [10.352, 6.724, 11.672], [8.375, 9.629, 9.724], [4.393, 5.846, 10.715], [4.663, 8.796, 10.801], [5.848, 6.997, 8.965], [1.526, 3.075, 7.07], [8.261, 9.441, 5.338], [8.74, 2.496, 10.86], [1.726, 1.472, 7.004], [6.463, 2.401, 17.03], [8.442, 8.201, 13.854], [8.939, 3.014, 5.984], [4.393, 4.19, 7.012], [9.164, 0.213, 7.461], [5.529, 4.785, 5.953], [5.11, 0.804, 10.548], [5.599, 0.946, 6.167], [9.341, 0.075, 5.844], [9.29, 6.985, 14.459], [7.541, 5.536, 7.523], [2.897, 3.779, 6.406], [4.78, 2.285, 12.561], [0.413, 10.182, 5.582], [8.28, 0.438, 8.782], [1.313, 5.908, 13.712], [4.138, 5.215, 8.244], [7.196, 8.347, 5.97], [1.563, 4.899, 11.067], [5.014, 7.258, 12.799], [0.056, 10.044, 11.274], [0.452, 1.022, 11.803], [2.027, 8.705, 9.137], [3.918, 9.56, 13.271], [1.435, 9.415, 7.822], [3.192, 10.084, 5.934], [8.231, 4.339, 5.281], [9.423, 1.692, 12.146], [5.116, 2.912, 7.707], [6.744, 0.899, 8.497], [8.449, 6.895, 9.703], [7.1, 5.345, 5.963], [7.702, 2.66, 7.008], [7.386, 6.855, 8.466], [2.676, 9.978, 9.966], [7.171, 6.848, 5.283], [0.932, 3.677, 10.194], [4.353, 6.454, 9.239], [5.959, 1.497, 11.769], [9.66, 3.871, 10.558], [4.317, 10.074, 9.835], [5.08, 2.255, 16.167], [3.927, 8.301, 12.224], [1.708, 10.411, 6.566], [7.702, 8.119, 7.5], [9.097, 1.572, 5.193], [4.274, 3.392, 13.644], [1.246, 0.913, 13.194], [4.488, 10.1, 8.163], [6.295, 1.896, 7.305], [0.662, 8.063, 9.695], [7.145, 2.516, 11.16], [5.653, 8.899, 5.988], [4.717, 10.113, 6.554], [10.487, 3.394, 6.495], [3.156, 7.538, 8.914], [1.361, 6.255, 12.137], [2.48, 7.494, 11.937], [4.74, 5.95, 24.807], [9.557, 0.612, 19.328], [2.312, 7.555, 17.177], [6.179, 9.454, 23.28], [7.856, 3.934, 17.43], [1.199, 6.038, 21.004], [1.425, 7.904, 19.06], [7.865, 0.858, 20.724], [2.629, 7.654, 20.736], [4.047, 7.512, 19.178], [9.0, 9.454, 21.007], [8.999, 2.553, 20.779], [2.299, 5.952, 24.756], [0.929, 2.453, 23.275], [9.991, 9.452, 24.807], [5.064, 0.703, 22.989], [3.811, 5.943, 21.114], [10.444, 5.607, 15.259], [1.129, 9.411, 21.122], [10.313, 7.703, 22.992], [3.079, 0.552, 17.43], [5.065, 7.701, 22.994], [0.466, 6.303, 17.186], [10.315, 4.203, 22.991], [2.79, 0.861, 20.685], [2.299, 2.453, 24.748], [6.662, 4.712, 18.964], [8.845, 4.201, 24.384], [6.182, 2.452, 23.285], [7.826, 4.184, 20.686], [9.991, 5.952, 24.807], [7.912, 7.688, 20.683], [3.712, 9.41, 20.89], [5.064, 4.201, 22.993], [2.34, 0.7, 22.793], [1.352, 4.214, 19.068], [0.93, 5.953, 23.281], [2.299, 9.456, 24.754], [3.592, 4.2, 24.381], [7.55, 2.455, 24.763], [7.592, 4.198, 22.8], [6.412, 5.902, 21.183], [2.657, 4.117, 20.681], [0.021, 5.932, 19.234], [7.592, 0.708, 22.8], [8.701, 4.852, 16.027], [7.591, 7.702, 22.799], [4.74, 9.451, 24.804], [3.593, 0.7, 24.379], [9.925, 1.422, 15.083], [6.179, 5.951, 23.283], [1.643, 0.456, 18.914], [3.594, 7.701, 24.382], [7.549, 9.456, 24.754], [6.421, 9.514, 21.103], [2.342, 4.204, 22.794], [10.305, 3.849, 13.893], [8.844, 7.702, 24.383], [9.993, 2.451, 24.804], [10.313, 0.702, 22.989], [7.037, 8.504, 14.462], [8.995, 2.267, 17.542], [4.74, 2.45, 24.807], [3.769, 2.519, 20.853], [1.264, 2.387, 21.07], [5.209, 9.33, 19.481], [7.55, 5.953, 24.756], [1.791, 0.694, 15.742], [8.971, 5.959, 20.799], [2.342, 7.702, 22.798], [0.929, 9.452, 23.279], [8.845, 0.702, 24.383], [9.704, 9.896, 17.058], [5.223, 3.341, 14.97], [5.763, 9.906, 14.317], [10.475, 2.58, 19.463], [4.276, 0.576, 19.074], [9.439, 7.865, 19.196], [3.993, 4.615, 19.05], [7.452, 0.4, 15.647], [8.403, 0.833, 13.837], [0.869, 2.664, 14.695], [2.815, 2.787, 14.059], [8.114, 0.653, 17.294], [8.587, 5.769, 11.362], [3.088, 0.676, 13.996], [6.685, 0.576, 12.877], [3.738, 2.533, 17.074], [9.588, 8.466, 10.682], [6.488, 7.597, 19.235], [0.215, 10.02, 15.471], [1.262, 8.518, 15.664], [2.708, 4.258, 17.433], [4.665, 0.773, 15.546], [9.206, 4.379, 18.918], [7.018, 0.105, 18.776], [5.163, 5.935, 19.642], [4.352, 4.83, 13.016], [8.436, 8.21, 12.197], [9.447, 9.575, 14.092], [3.238, 5.998, 16.771], [3.569, 9.175, 17.24], [6.575, 2.422, 21.121], [1.153, 3.773, 16.131], [10.436, 9.473, 19.634]]}, "structure_after_r2SCAN": {"cell_angstrom": [10.5, 10.5, 30.0], "elements": "Si O O O O O O O O O Si O Si O O Si Si Si O O O O Si O O O O O Si O O Si O O O Si Si O O O O O O O O Si O Si O O Si Si Si O Si Si Si Si O O Si O O Si O O O Si O O Si O O O Hf Hf Hf O O Hf Hf O O O O Hf O O O Hf O O Hf O O O Hf O O Hf Hf Hf O Hf O O O O Hf O Hf O O O Hf Hf O O O O Hf O Hf O Hf O O O O Hf O O O O O O O Hf O O O O Hf Hf O O Mg Mg O O O O Mg Nb O Nb Mg Mg O O Nb O Nb O Mg O O O Nb O O O O O O O Nb", "tags": "101111111000101100001001001001001111110001001000101111111000110011000111211211111111222211121212121221211221222221112122212122121222112111211222111111111111111111111111111111111", "positions_angstrom": [[5.311, 5.802, 12.049], [1.604, 3.578, 8.603], [9.071, 1.66, 9.483], [1.139, 2.152, 10.753], [6.83, 5.395, 11.884], [10.392, 6.726, 11.615], [8.353, 9.627, 9.714], [4.396, 5.848, 10.691], [4.701, 8.769, 10.744], [5.848, 6.997, 8.965], [1.526, 3.075, 7.07], [8.261, 9.441, 5.338], [8.761, 2.499, 10.804], [1.726, 1.472, 7.004], [6.538, 2.298, 16.848], [8.455, 8.14, 13.739], [8.939, 3.014, 5.984], [4.393, 4.19, 7.012], [9.164, 0.213, 7.461], [5.529, 4.785, 5.953], [5.091, 0.798, 10.492], [5.599, 0.946, 6.167], [9.341, 0.075, 5.844], [9.335, 6.939, 14.311], [7.541, 5.536, 7.523], [2.897, 3.779, 6.406], [4.83, 2.262, 12.485], [0.413, 10.182, 5.582], [8.28, 0.438, 8.782], [1.386, 5.878, 13.604], [4.138, 5.215, 8.244], [7.196, 8.347, 5.97], [1.596, 4.894, 11.001], [5.038, 7.24, 12.763], [0.069, 10.012, 11.16], [0.465, 0.981, 11.683], [2.029, 8.683, 9.118], [3.951, 9.532, 13.185], [1.435, 9.415, 7.822], [3.192, 10.084, 5.934], [8.231, 4.339, 5.281], [9.447, 1.651, 12.056], [5.116, 2.912, 7.707], [6.744, 0.899, 8.497], [8.475, 6.869, 9.671], [7.1, 5.345, 5.963], [7.702, 2.66, 7.008], [7.386, 6.855, 8.466], [2.675, 9.943, 9.973], [7.171, 6.848, 5.283], [0.937, 3.674, 10.16], [4.355, 6.458, 9.218], [5.988, 1.47, 11.677], [9.686, 3.871, 10.529], [4.313, 10.053, 9.81], [5.142, 2.214, 16.011], [3.96, 8.272, 12.154], [1.708, 10.411, 6.566], [7.702, 8.119, 7.5], [9.097, 1.572, 5.193], [4.313, 3.372, 13.547], [1.289, 0.852, 13.054], [4.488, 10.1, 8.163], [6.295, 1.896, 7.305], [0.671, 7.994, 9.635], [7.167, 2.51, 11.096], [5.653, 8.899, 5.988], [4.717, 10.113, 6.554], [10.487, 3.394, 6.495], [3.167, 7.536, 8.871], [1.405, 6.248, 12.04], [2.51, 7.494, 11.851], [4.804, 5.895, 24.471], [9.614, 0.575, 19.032], [2.436, 7.491, 16.881], [6.243, 9.398, 22.945], [7.908, 3.872, 17.127], [1.263, 5.991, 20.688], [1.482, 7.846, 18.735], [7.924, 0.815, 20.406], [2.685, 7.598, 20.407], [4.071, 7.435, 18.828], [9.067, 9.398, 20.684], [9.063, 2.522, 20.449], [2.362, 5.897, 24.42], [0.992, 2.397, 22.939], [10.055, 9.397, 24.471], [5.128, 0.648, 22.653], [3.883, 5.897, 20.806], [10.484, 5.532, 15.053], [1.189, 9.348, 20.785], [10.377, 7.647, 22.657], [3.165, 0.478, 17.153], [5.129, 7.646, 22.658], [0.546, 6.25, 16.915], [10.378, 4.148, 22.655], [2.854, 0.8, 20.37], [2.362, 2.397, 24.413], [6.703, 4.671, 18.636], [8.909, 4.145, 24.048], [6.246, 2.397, 22.95], [7.882, 4.137, 20.355], [10.055, 5.896, 24.471], [7.964, 7.642, 20.347], [3.782, 9.336, 20.567], [5.128, 4.146, 22.657], [2.404, 0.644, 22.458], [1.398, 4.16, 18.775], [0.994, 5.898, 22.945], [2.362, 9.4, 24.418], [3.656, 4.144, 24.045], [7.613, 2.4, 24.427], [7.656, 4.142, 22.464], [6.466, 5.844, 20.853], [2.724, 4.056, 20.36], [0.076, 5.881, 18.941], [7.656, 0.652, 22.464], [8.714, 4.711, 15.666], [7.655, 7.646, 22.463], [4.803, 9.396, 24.469], [3.656, 0.645, 24.043], [9.955, 1.348, 14.903], [6.243, 5.896, 22.947], [1.707, 0.368, 18.608], [3.657, 7.645, 24.046], [7.613, 9.4, 24.418], [6.488, 9.438, 20.774], [2.406, 4.148, 22.459], [10.385, 3.788, 13.638], [8.908, 7.646, 24.047], [10.057, 2.395, 24.468], [10.377, 0.646, 22.653], [7.067, 8.432, 14.382], [9.066, 2.232, 17.282], [4.804, 2.394, 24.472], [3.836, 2.463, 20.533], [1.33, 2.318, 20.733], [5.255, 9.257, 19.151], [7.613, 5.898, 24.42], [1.838, 0.653, 15.54], [9.026, 5.91, 20.494], [2.406, 7.646, 22.463], [0.993, 9.397, 22.943], [8.909, 0.646, 24.048], [9.809, 9.814, 16.847], [5.292, 3.332, 14.851], [5.801, 9.838, 14.193], [10.531, 2.533, 19.126], [4.36, 0.526, 18.787], [9.482, 7.803, 18.871], [4.036, 4.564, 18.735], [7.494, 0.323, 15.431], [8.432, 0.769, 13.668], [0.892, 2.599, 14.503], [2.861, 2.747, 13.941], [8.204, 0.6, 17.048], [8.62, 5.763, 11.363], [3.15, 0.667, 13.823], [6.714, 0.505, 12.737], [3.784, 2.484, 16.884], [9.587, 8.425, 10.598], [6.528, 7.531, 18.909], [0.287, 9.95, 15.238], [1.365, 8.48, 15.398], [2.739, 4.2, 17.145], [4.724, 0.748, 15.368], [9.25, 4.356, 18.59], [7.092, 0.018, 18.486], [5.214, 5.877, 19.319], [4.367, 4.816, 12.948], [8.412, 8.116, 12.089], [9.467, 9.514, 13.911], [3.296, 5.914, 16.444], [3.707, 9.118, 16.945], [6.639, 2.37, 20.785], [1.149, 3.699, 15.946], [10.48, 9.416, 19.299]]}, "run_times": ["melt and quench of 2 cells with the learned potential PET-MAD, 64 runs (177 atoms): 2,523 to 6,088 s each on 4 vCPUs (AMD EPYC, Intel Xeon).", "r²SCAN relaxation, 128 runs (177 atoms): 108 to 919 s each on 16 vCPUs (AMD EPYC, Intel Xeon).", "HSE06 single point, 4 runs (177 atoms): 481 to 632 s each on 16 vCPUs (AMD EPYC)."]}